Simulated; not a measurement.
{"formula": "Zr9Mo4B", "space_group": "P6_3/mmc", "property": "orbital make-up of the electronic states", "method": {"name": "r²SCAN, with Löwdin's projections of the states", "program": "our DFT code", "known_error": "In our tests on 61 crystals, our DFT code and VASP agreed within 0.05 eV on a centre and 1 point on a share nine times in ten, but another choice of orbitals often changes a share by 10 to 60% of itself, and typically moves a centre by 0.1 eV, or by 0.3 for an early metal's d and 0.7 for a metal's p."}, "notes": ["Our DFT code projects the states on free atoms' orbitals, made orthogonal by Löwdin's method, and our own script averages over energy, so counts and shares are approximate.", "A shell's centre is the mean energy of the middle 80% of its filled states, over all its element's atoms, and its marks are the means around their 10% and 90% points. Its count includes its share of the bonds, so a formally empty shell has one too.", "Energies are from the Fermi level, and states are counted down to −17 eV. A shell may have gaps between its marks, so its centre is a mean and needn't be a level. Weight in a distant band can pull a mark far out, and the centre too.", "Densities of states are of both spins, and are converged to about 5%, except beside narrow peaks and in dips. Those at the Fermi level are averaged over about 0.1 eV, so beside a steep edge they take in its tail.", "The rest of the states lies in shells that aren't named, such as most elements' outer s, or in no orbital, as between the atoms. Most metals' empty p shells aren't projected on, so their neighbours' counts and shares take in part of that weight."], "values": {"filled_shells": {"Zr 4d": {"electrons_per_atom": 3.0, "centre_eV": -1.63, "lower_mark_eV": -3.4, "upper_mark_eV": -0.4}, "Mo 4d": {"electrons_per_atom": 5.3, "centre_eV": -2.06, "lower_mark_eV": -3.6, "upper_mark_eV": -0.6}, "B 2p": {"electrons_per_atom": 2.7, "centre_eV": -2.17, "lower_mark_eV": -3.8, "upper_mark_eV": -0.7}}, "states_at_the_fermi_level_per_eV_per_atom": 0.71, "mean_states_per_eV_per_atom_in_ranges_from_the_fermi_level": {"−1.5 to 0 eV": 1.13, "−0.3 to 0 eV": 0.86, "0 to 0.3 eV": 0.74, "0 to 1.5 eV": 1.08}, "shares_at_the_fermi_level_percent": {"Zr 4d": 57, "Mo 4d": 26, "B 2p": 3, "the rest": 13}, "states_at_the_fermi_level_per_eV_per_atom_of_its_element": {"Zr 4d": 0.63, "Mo 4d": 0.65, "B 2p": 0.35}}, "structure": {"cell": {"a": 8.635, "c": 8.569}, "sites": [["Zr", "6h", 0.5399, 0.0798, 0.25], ["Zr", "12k", 0.2032, 0.4064, 0.0558], ["Mo", "2a", 0, 0, 0], ["Mo", "6h", 0.8907, 0.7814, 0.25], ["B", "2c", "1/3", "2/3", 0.25]], "relaxed_in": "r²SCAN", "starting_structure": "a calculated one from the Materials Project"}, "ground_state": {"method": "r²SCAN", "program": "our DFT code", "energy_above_hull_meV_per_atom": 35, "magnetic_order": "none"}, "notes_on_the_results": {"notes": ["Within 1.5 eV of the Fermi level the density of states, per eV and atom and averaged over about 0.1 eV, is highest (1.62) at −1.20 eV. It stays above half of that from −2.18 to −0.08 eV, which reaches beyond those 1.5 eV. Within 1.5 eV of the Fermi level it is lowest (0.69) at +0.05 eV."]}, "run_times": {"this_property": ["Our DFT code, r²SCAN single point with density of states (28 atoms, 100 k-points, 648-point k-mesh for the density of states): 59 s on 16 vCPUs (AMD EPYC)."]}}